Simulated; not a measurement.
{"reaction": "[Pb(NH₃)₅]²⁺ + NH₃ ⇌ [Pb(NH₃)₆]²⁺", "what": "Binding of NH₃, to give Pb(II) with 6 × ammonia, at a net charge of +2", "ligand": {"name": "ammonia", "as_a_neutral_molecule": "NH₃", "SMILES_without_its_movable_protons,_and_with_its_donors_numbered": "[NH3:1]"}, "about": "An equilibrium in water at 25 °C and infinite dilution, of the sort that decides what wet etches, cleans and polishes dissolve and keep in solution. A complex here has one central atom, and is given in its lowest form found, with whatever number of bound waters that has. Ions and ligands are crossed to fill series, so many of these species would really precipitate, polymerise or react further, or form too slowly to be seen, and none of that is considered.", "series": ["Binding of NH₃, to give M(II) with 6 × ammonia, at a net charge of +2", "Binding of L, with a charge of 0, to give Pb(II) with 6 × L, at a net charge of +2", "Binding of NH₃, to give Pb(II) with n × ammonia, at a net charge of +2"], "method": {"solvent": "There are two models of the water, both inside a continuum. The fuller one gives each solute 12 explicit outer waters, beyond any that are bound to its centre. The other has no outer waters. The continuum has no hydrogen bonds, and hydrates small or highly charged ions too weakly, so without outer waters a reaction that neutralises charge is often too favourable by many powers of ten.", "structures": "The learned potential OrbMol-v2, with a cheap continuum and corrections from DFT, searched the number of bound waters, the donors, the protons' places, the shape and the conformation. The lowest forms were then relaxed in B3LYP-D4 by PySCF, in C-PCM water with SMD's radii, with def2-SVP on H to F, def2-TZVP on heavier atoms (less the main groups' f functions), and diffuse functions on N, chalcogens and halogens. They were ranked by their free energy in ωB97M-V, the main method, less 8 kJ/mol for each bound water, which is our estimate of its gain from outer waters. The lowest was given outer waters, as were any close second and any likely form with one or two more bound waters, which may last only among outer ones. The lowest of those was then taken, by that method and the potential's vibrations, or by DFT's own where those were in doubt. It's used in every method. The model with no outer waters uses the form from which that cluster was begun, which needn't be its own lowest. Except under its clusters, a species is described below as it is with no outer waters.", "outer_waters": "The learned potential searched about 250 arrangements of the outer waters on that form, and B3LYP-D4 relaxed the whole of the likeliest cluster in which the solute keeps its protons and ligands. Its vibrations are from one-sided differences of DFT's forces, less the potential's estimate of their anharmonic error. A solute X has the chemical potential of X(H₂O)₁₂, less that of (H₂O)₁₂ at a twelfth of the liquid's concentration. One minimum so stands for the liquid's many arrangements. Bound waters may come off as it relaxes, which leaves more than 12 outer ones, and those further ones are subtracted at water's own chemical potential. The solute's conformation isn't searched again among the waters, so it may keep an inner hydrogen bond that they would really open. A free ligand, or an ion with only water's ligands, usually has the mean of two or three independent searches. Any CCSD(T) value with outer waters is ωB97M-V's, plus what CCSD(T) changes in the reaction without them, in which each proton is for this counted as H₃O⁺ less H₂O. There is none if a species has another form among the waters.", "free_energies": "All methods share the terms for nuclear motion: a rigid rotor with B3LYP-D4's unscaled harmonic vibrations, from differences of its forces, with Grimme's free-rotor entropy for modes under about 100 cm⁻¹. Small imaginary wavenumbers, which waters' nearly free turns often give, count as real. The terms include the spin's multiplicity and the symmetry number, which for a complex and its clusters is that of its donors on the nearest ideal polyhedron, halved if it's chiral and its ligand isn't. A linear complex has the whole molecule's, if that is larger. Other forms, conformers and orbital degeneracy aren't counted. Solutes are at 1 mol/L, and water is the pure liquid.", "energies": "Final energies are single points by PySCF, in the def2-TZVPD basis with density fitting, in SMD's continuum of water at 25 °C, with SMD18's radii for Br and I and at least 2 Å for each metal. Elements past Kr have def2's scalar-relativistic core potentials, and there is no other relativity, no spin–orbit coupling and no counterpoise correction. The second continuum is C-PCM, with 1.2 times the van der Waals radii (1.32 Å for H, and at least 2.4 Å for metals) and no surface tensions. The values in a vacuum are on the same structures. There most ions with two or more negative charges don't bind their last electrons, which only the basis holds in. CCSD(T) is a composite estimate of its basis limit in a vacuum, with ωB97M-V's solvation energy added: Hartree–Fock in quadruple zeta, MP2's correlation extrapolated from triple and quadruple zeta (both by PySCF), and Psi4's DLPNO-CCSD(T) less its local MP2 in triple zeta, with its normal cut-offs, but for a tight one on pairs and looser ones on triples. The bases are jun-cc-pV(n+d)Z for H, B to F and Al to Cl, cc-pwCVnZ for the d block, and aug-cc-pwCVnZ less its highest diffuse shell for the heavier p block, with core potentials from Cu on. The d block's outer cores and the heavier p block's d shells are correlated, and other cores are frozen. On 14 small reactions of ours, the local approximation was 0.014 eV (0.6% of their mean size) from canonical CCSD(T) on average, and at most 0.04 eV (3%), and bound every complex a little too weakly.", "water": "With outer waters, a water molecule's chemical potential is the step from (H₂O)₁₂ to (H₂O)₁₃, by the means of about 16 searches of each. Without them, it's that of one molecule in the continuum, at 55.34 mol/L.", "properties": "Charges, spins and Wiberg's bond orders are of ωB97M-V's orbitals in SMD, in intrinsic atomic orbitals that are built on the free atoms' Hartree–Fock orbitals. The frontier levels are that calculation's too, where the lowest empty one is often a diffuse state, and the dipole is about the centre of mass.", "tests": "Of 464 species that were searched again with twice the starts, 13 came out over 14 kJ/mol lower with outer waters, which is 2.5 powers of ten in a constant, and 13 as much higher. The largest fall was 25 kJ/mol. Of 925 searches of outer waters on ions that had several, 1 ended over 25 kJ/mol above their middle one, or the lower of two. Such a stray is left out, but wouldn't be noticed in a complex with a ligand, which nearly always has only one. In 189 reactions with no outer waters, ωB97M-V/def2-QZVPPD was 2.9 kJ/mol from the main method on average (4.2% of their free energies' mean size). In 189 reactions with no outer waters, ωB97M-V by Psi4 was 0.9 kJ/mol from the main method on average (1.3% of their free energies' mean size).", "runs": "The runs below include those on rival forms, whose warnings needn't apply to the forms that are used."}, "doubts": ["Some of these results are doubtful; see the notes after them."], "results": [{"model": "with 12 outer waters", "equation": "[Pb(NH₃)₅]²⁺ + NH₃ ⇌ [Pb(NH₃)₆]²⁺", "known_error": "Against 553 binding constants that were measured, or follow from measured constants, ωB97M-V's values with 12 outer waters were 2.5 powers of ten off on average (50% of their mean size), with a mean error of +1.8. The other methods' average misses were: PBE0-D3(BJ) 3.3, r²SCAN-D4 2.9, CCSD(T) 2.5 (on 131). Between like-charged cases that differ only in the ion or the ligand, the 2741 changes were off by 67% of their measured mean size, and 92% of the 1754 of a power of ten or more had the right sign. Within one oxidation state, the 2708 changes were off by 67% of their measured mean size, and 92% of the 1736 of a power of ten or more had the right sign. The check of ωB97M-V, whose marks were 2 powers of ten, 50% and 85%, was missed. For the 270 with a ligand that we class, like this one, as binding by one donor, the mean error was +0.3, with a standard deviation of 1.9. For the 78 with this case's charges, the mean error was +2.4, with a standard deviation of 1.8. For the 24 with this ion, the mean error was +0.6, with a standard deviation of 2.6. For the 23 with this ligand, the mean error was +1.3, with a standard deviation of 1.1.", "scatter": "Independent searches of one solute's outer waters scatter by about 6 kJ/mol, which here is a standard deviation of about 1.5 in the value.", "log₁₀ K of binding": {"ωB97M-V": -3.0, "PBE0-D3(BJ)": -5.3, "r²SCAN-D4": -5.1, "CCSD(T)": -3.4}, "agreement": "The 4 methods agree in sign, and span 2.3, or 77% of ωB97M-V's value. They share the structures and the model of the water, whose errors aren't in that spread."}, {"model": "with no outer waters", "equation": "[Pb(NH₃)₅]²⁺ + NH₃ ⇌ [Pb(NH₃)₆]²⁺", "known_error": "Against 553 binding constants that were measured, or follow from measured constants, ωB97M-V's values with no outer waters were 9.3 powers of ten off on average (185% of their mean size), with a mean error of +9.3. The other methods' average misses were: PBE0-D3(BJ) 10.0, r²SCAN-D4 10.1, LC-ωPBE-D3(BJ) 10.4, CCSD(T) 9.1 (on 188). Between like-charged cases that differ only in the ion or the ligand, the 2741 changes were off by 121% of their measured mean size, and 93% of the 1754 of a power of ten or more had the right sign. Within one oxidation state, the 2708 changes were off by 120% of their measured mean size, and 93% of the 1736 of a power of ten or more had the right sign. The check of ωB97M-V, whose marks were 2 powers of ten, 50% and 85%, was missed. For the 270 with a ligand that we class, like this one, as binding by one donor, the mean error was +6.9, with a standard deviation of 5.1. For the 78 with this case's charges, the mean error was +4.3, with a standard deviation of 3.5. For the 24 with this ion, the mean error was +7.2, with a standard deviation of 5.2. For the 23 with this ligand, the mean error was +3.0, with a standard deviation of 1.5.", "log₁₀ K of binding": {"ωB97M-V": -2.6, "PBE0-D3(BJ)": -2.9, "r²SCAN-D4": -2.7, "LC-ωPBE-D3(BJ)": -2.9, "CCSD(T)": -3.0}, "agreement": "The 5 methods agree in sign, and span 0.4, or 15% of ωB97M-V's value. They share the structures and the model of the water, whose errors aren't in that spread.", "in_another_continuum": {"ωB97M-V in C-PCM": -2.4}}], "free_energy's_parts_kJ_per_mol": {"ωB97M-V energy in a vacuum": -66.1, "ωB97M-V SMD solvation": 45.8, "B3LYP-D4 nuclear motion, with spin and symmetry": 35.1, "total with no outer waters": 14.9, "ωB97M-V change to the model with outer waters": 2.4, "total with 12 outer waters": 17.2}, "species": [{"species": "[Pb(NH₃)₅]²⁺", "spin": "singlet", "coordination_number": 5, "shape": "irregular, and nearest to square pyramidal", "bonds_to_the_centre": [{"donor": "NH₃", "B3LYP-D4_lengths_Å": [2.494, 2.648, 2.653, 2.679, 2.689], "ωB97M-V_bond_orders": [0.37, 0.28, 0.28, 0.27, 0.27]}], "ωB97M-V_charges_e": {"Pb": 1.15, "NH₃, on average": 0.17}, "most_positive_proton": {"on": "N", "ωB97M-V_charge_e": 0.333, "B3LYP-D4_bond_length_Å": 1.023}, "ωB97M-V_levels_eV": {"highest filled": -9.327, "lowest empty": 0.597}, "ωB97M-V_dipole_D": 6.44, "ωB97M-V_SMD_solvation_energy_kJ_per_mol": -787.0, "CCSD_T1_diagnostic": 0.0102, "B3LYP-D4_zero_point_energy_kJ_per_mol": 483.6, "symmetry_number": 4, "searched": {"relaxations by the learned potential": 440, "constitutions ranked by DFT": 9, "forms that DFT began to relax": 10}, "forms_compared_with_outer_waters": {"about": "Each is from its own search, and as DFT left it. Their free energies are by ωB97M-V and the learned potential's vibrations, and are unsure by about 10 kJ/mol. ", "forms": [{"form": "[Pb(NH₃)₅]²⁺", "spin": "singlet", "shape": "square pyramidal", "donors": {"NH₃": 5}, "free_energy_kJ_per_mol": 0}, {"form": "[Pb(NH₃)₅(H₂O)]²⁺", "spin": "singlet", "shape": "pentagonal pyramidal", "donors": {"NH₃": 5, "H₂O": 1}, "free_energy_kJ_per_mol": 8}]}, "its_clusters_with_outer_waters": [{"hydrogen_bonds_given_to_the_outer_waters": 5, "hydrogen_bonds_taken_from_them": 0, "ωB97M-V_charge_on_them_e": 0.15, "B3LYP-D4_bonds_to_the_centre_Å": {"NH₃": [2.468, 2.655, 2.657, 2.658, 2.663]}, "ωB97M-V_chemical_potential_less_that_with_no_outer_waters_kJ_per_mol": 5.7}]}, {"species": "NH₃", "spin": "singlet", "most_positive_proton": {"on": "N", "ωB97M-V_charge_e": 0.304, "B3LYP-D4_bond_length_Å": 1.023}, "ωB97M-V_most_negative_donor's_charge_e": -0.91, "ωB97M-V_levels_eV": {"highest filled": -10.225, "lowest empty": 1.528}, "ωB97M-V_dipole_D": 2.06, "ωB97M-V_SMD_solvation_energy_kJ_per_mol": -13.8, "CCSD_T1_diagnostic": 0.0081, "B3LYP-D4_zero_point_energy_kJ_per_mol": 88.7, "symmetry_number": 3, "searched": {"relaxations by the learned potential": 88, "constitutions ranked by DFT": 1, "forms that DFT began to relax": 1}, "its_clusters_with_outer_waters": [{"hydrogen_bonds_given_to_the_outer_waters": 0, "hydrogen_bonds_taken_from_them": 1, "ωB97M-V_charge_on_them_e": -0.11, "ωB97M-V_chemical_potential_less_that_with_no_outer_waters_kJ_per_mol": 13.4}, {"hydrogen_bonds_given_to_the_outer_waters": 0, "hydrogen_bonds_taken_from_them": 1, "ωB97M-V_charge_on_them_e": -0.12, "ωB97M-V_chemical_potential_less_that_with_no_outer_waters_kJ_per_mol": 7.4}, {"hydrogen_bonds_given_to_the_outer_waters": 1, "hydrogen_bonds_taken_from_them": 1, "ωB97M-V_charge_on_them_e": -0.1, "ωB97M-V_chemical_potential_less_that_with_no_outer_waters_kJ_per_mol": 12.0}]}, {"species": "[Pb(NH₃)₆]²⁺", "spin": "singlet", "coordination_number": 6, "shape": "distorted pentagonal pyramidal", "bonds_to_the_centre": [{"donor": "NH₃", "B3LYP-D4_lengths_Å": [2.477, 2.747, 2.756, 2.758, 2.761, 2.784], "ωB97M-V_bond_orders": [0.39, 0.23, 0.23, 0.23, 0.23, 0.22]}], "ωB97M-V_charges_e": {"Pb": 1.11, "NH₃, on average": 0.15}, "most_positive_proton": {"on": "N", "ωB97M-V_charge_e": 0.334, "B3LYP-D4_bond_length_Å": 1.023}, "ωB97M-V_levels_eV": {"highest filled": -9.296, "lowest empty": 0.595}, "ωB97M-V_dipole_D": 6.18, "ωB97M-V_SMD_solvation_energy_kJ_per_mol": -755.0, "CCSD_T1_diagnostic": 0.0098, "B3LYP-D4_zero_point_energy_kJ_per_mol": 578.5, "symmetry_number": 5, "searched": {"relaxations by the learned potential": 528, "constitutions ranked by DFT": 8, "forms that DFT began to relax": 11}, "B3LYP-D4_harmonic_wavenumbers_cm⁻¹": "29i 24 34 40 49 54 84 87 98 102 111 114 123 146 152 157 166 180 185 218 276 320 326 342 345 351 371 376 389 449 452 550 565 1087 1093 1097 1101 1103 1171 1584 1585 1589 1589 1590 1591 1591 1592 1592 1594 1596 1599 3455 3455 3456 3456 3456 3456 3577 3578 3578 3578 3578 3579 3581 3583 3583 3583 3584 3584", "B3LYP-D4_atoms_Å": "Pb 0.000 0.000 0.000; N 2.215 -0.383 1.603; H 2.890 0.380 1.515; H 2.711 -1.247 1.375; H 1.964 -0.440 2.592; N 0.765 2.428 1.056; H 1.335 2.343 1.900; H 1.322 2.950 0.376; H -0.035 3.018 1.295; N -1.903 1.941 -0.601; H -2.541 1.642 -1.341; H -2.481 2.162 0.214; H -1.479 2.818 -0.908; N -2.476 -1.153 -0.294; H -2.683 -1.301 -1.284; H -2.564 -2.063 0.165; H -3.222 -0.560 0.076; N 0.195 -2.661 0.698; H -0.390 -3.263 0.114; H 1.154 -3.005 0.612; H -0.090 -2.824 1.667; N -1.045 0.083 2.244; H -0.399 0.430 2.957; H -1.859 0.703 2.245; H -1.368 -0.839 2.548", "its_clusters_with_outer_waters": [{"hydrogen_bonds_given_to_the_outer_waters": 4, "hydrogen_bonds_taken_from_them": 0, "ωB97M-V_charge_on_them_e": 0.15, "B3LYP-D4_bonds_to_the_centre_Å": {"NH₃": [2.445, 2.684, 2.712, 2.787, 2.794, 2.842]}, "ωB97M-V_chemical_potential_less_that_with_no_outer_waters_kJ_per_mol": 19.1}], "the_first_cluster's_B3LYP-D4_atoms_Å": "Pb 0.000 0.000 0.000; N 1.278 -0.139 2.534; H 1.750 0.727 2.798; H 1.978 -0.883 2.574; H 0.595 -0.341 3.268; N 0.057 2.566 1.103; H 0.759 2.695 1.833; H 0.248 3.257 0.376; H -0.850 2.808 1.508; N -1.899 1.495 -1.168; H -1.833 1.422 -2.182; H -2.839 1.198 -0.911; H -1.824 2.483 -0.932; N -1.604 -1.553 -1.540; H -1.216 -2.479 -1.723; H -2.498 -1.686 -1.060; H -1.810 -1.128 -2.444; N 0.026 -2.644 0.880; H -0.917 -3.024 0.982; H 0.513 -3.237 0.204; H 0.494 -2.771 1.778; N -1.899 -0.118 1.535; H -1.690 -0.640 2.391; H -2.228 0.819 1.788; H -2.678 -0.589 1.072; O -0.053 0.471 -4.069; H -1.028 0.400 -4.057; H 0.168 1.254 -3.519; O -5.323 -2.921 -2.099; H -4.686 -2.850 -2.855; H -5.530 -3.865 -2.031; O -0.982 4.725 -2.121; H -1.545 4.714 -1.307; H -1.609 4.794 -2.856; O -4.998 0.873 -0.017; H -4.769 -0.083 0.128; H -5.926 0.958 0.249; O -2.534 4.802 0.146; H -2.851 3.993 0.619; H -2.060 5.314 0.818; O -4.308 -1.713 0.137; H -4.668 -2.224 -0.628; H -3.965 -2.362 0.793; O -3.117 -3.425 1.937; H -3.673 -4.080 2.386; H -2.599 -2.991 2.654; O -3.433 2.583 1.504; H -3.954 2.853 2.275; H -4.029 1.991 0.984; O -4.949 1.133 -2.793; H -5.017 2.083 -2.970; H -4.966 1.057 -1.809; O -3.581 -2.637 -4.202; H -2.768 -3.136 -4.029; H -3.297 -1.690 -4.216; O -2.887 0.043 -4.221; H -3.074 0.350 -5.121; H -3.587 0.468 -3.659; O -1.532 -2.119 3.823; H -0.669 -2.545 3.939; H -1.888 -2.028 4.720; O 0.791 2.657 -2.512; H 1.545 3.076 -2.954; H 0.143 3.390 -2.368"}], "notes_on_the_results": {"doubts": ["[Pb(NH₃)₆]²⁺: Other clusters with outer waters were dropped as DFT relaxed them (in 1 attempt, a ligand came off the centre), so any that lasted may be untypical."]}, "run_times": ["a search by a learned potential (OrbMol-v2, with a cheap continuum), with single points by B3LYP-D4 in C-PCM water in PySCF, 2 runs (27 to 31 atoms): 329 to 451 s each on 16 vCPUs (AMD EPYC).", "relaxation of the likeliest forms by B3LYP-D4 in C-PCM water, in PySCF, 4 runs (24 to 31 atoms): 66 to 1,120 s each on 8 vCPUs (AMD EPYC, Intel Xeon).", "a search by a learned potential (OrbMol-v2, with a cheap continuum), with single points and forces by B3LYP-D4 in C-PCM water in PySCF, 2 runs (27 to 31 atoms): 340 to 696 s each on 16 vCPUs (AMD EPYC).", "a search by a learned potential (OrbMol-v2, with a cheap continuum), with single points by B3LYP-D4 in C-PCM water in PySCF, 2 runs (3 to 4 atoms): 18 to 19 s each on 8 vCPUs (AMD EPYC, Intel Xeon).", "relaxation of the likeliest forms by B3LYP-D4 in C-PCM water, in PySCF, 2 runs (3 to 4 atoms): 17 to 23 s each on 4 vCPUs (AMD EPYC).", "vibrations by B3LYP-D4 in C-PCM water, in PySCF, 2 runs (3 to 4 atoms): 5 to 7 s each on 4 vCPUs (AMD EPYC).", "def2-TZVPD single points in PySCF, in four functionals in SMD water, and in ωB97M-V also in C-PCM and a vacuum, 8 runs (3 to 25 atoms): 11 to 566 s each on 4 vCPUs (AMD EPYC).", "vibrations by B3LYP-D4 in C-PCM water, in PySCF, 2 runs (21 to 25 atoms): 252 to 555 s each on 16 vCPUs (AMD EPYC, Intel Xeon).", "a search for forms with more bound waters by a learned potential (OrbMol-v2, with a cheap continuum), with single points by B3LYP-D4 in C-PCM water in PySCF, 2 runs (27 to 28 atoms): 80 to 99 s each on 8 vCPUs (AMD EPYC).", "a search of outer waters by a learned potential (OrbMol-v2, with a cheap continuum), 7 runs (40 to 64 atoms): 514 to 1,514 s each on 32 vCPUs (AMD EPYC, Intel Xeon).", "relaxation with outer waters by B3LYP-D4 in C-PCM water, in PySCF, 7 runs (40 to 64 atoms): 252 to 1,871 s each on 16 vCPUs (AMD EPYC, Intel Xeon).", "def2-TZVPD single points in PySCF, in three functionals in SMD water, 2 runs (57 to 60 atoms): 856 to 1,214 s each on 16 vCPUs (AMD EPYC).", "vibrations with outer waters by B3LYP-D4 in C-PCM water, in PySCF, 8 runs (40 to 64 atoms): 763 to 2,536 s each on 32 vCPUs (AMD EPYC, Intel Xeon).", "def2-TZVPD single points in PySCF, in three functionals in SMD water, 3 runs (40 atoms): 663 to 699 s each on 8 vCPUs (AMD EPYC).", "def2-TZVPD single points in PySCF, in three functionals in SMD water, 2 runs (61 to 64 atoms): 731 to 949 s each on 32 vCPUs (AMD EPYC)."]}